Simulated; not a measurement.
{"formula": "CdAuO2", "space_group": "P-1", "property": "relaxed structure and formation energy", "method": {"name": "r²SCAN", "program": "dft", "known_error": "On oxides and halides in our tests, it missed measured formation enthalpies by 0.07 eV per atom and volumes by 1% on average. Its competing phases and elements may have used any of our builds. Put on one zero, their energies agreed within 0.13 meV per atom in nine of ten, but about one magnetic run in fifty ended in another state."}, "notes": ["A learned potential took the relaxation's first steps, and DFT finished it. No distortion of lower symmetry was looked for, except any that an order of spins or orbitals brings, so the crystal may be unstable against one.", "The values with spin–orbit coupling rest on a further run, with no atom moved. All the others leave it out.", "The hull is built from a list of measured and predicted phases of these elements, in the same method. Most of those were relaxed by a learned potential and then loosely by DFT, which in a few left the potential's cell as it was.", "In our tests the cohesive energies of 22 transition metals missed by 0.4 eV per atom on average, and a compound carries its elements' errors in proportion.", "A label such as Au1 counts that element's sites, in the structure's order.", "The formation energy is relative to hcp Cd, fcc Au and O₂ molecules.", "The relaxed crystal is itself among the listed phases, one from the Materials Project.", "The gap of an oxide of Zn, Cd, In or tetravalent Sn in r²SCAN is often half the real one."], "caution": "Some of these results are doubtful; see the notes after them.", "values": {"formation_energy_eV_per_atom": -0.708, "energy_above_hull_meV_per_atom": 53, "cohesive_energy_eV_per_atom": 3.25, "band_gap_eV": 1.17, "gap_is_direct": false, "least_direct_gap_eV": 1.52, "density_g_per_cm3": 9.82, "volume_Å3_per_atom": 14.43, "magnetic_order": "none", "formation_energy_with_spin_orbit_eV_per_atom": -0.714, "band_gap_with_spin_orbit_eV": 1.18, "least_direct_gap_with_spin_orbit_eV": 1.49, "dimensions_of_bonding": 3, "is_polar": false, "nearest_neighbours_Å": {"Au–O": 2.0, "Cd–O": 2.21}, "neighbours": {"Cd": "5 O at 2.21 to 2.40 Å and 1 Au at 3.04 Å", "Au1": "4 O (2 at 2.00 and 2 at 2.02 Å) [AuO₄ square, angles 82 to 98°]", "Au2": "2 O at 2.02 Å (180° apart) and 2 Cd at 3.04 Å", "O1": "2 Au at 2.02 Å (121° apart) and 2 Cd at 2.25 and 2.40 Å", "O2": "1 Au at 2.00 Å and 3 Cd (1 at 2.21, 1 at 2.26 and 1 at 2.33 Å)"}, "shortest_distances_of_other_pairs_Å": {"Au–Au": 3.32, "Cd–Cd": 3.33}, "lowest_mixture_of_other_formulas": [{"formula": "CdAu2O4", "space_group": "I4_1/a", "share_of_atoms": 0.583, "formation_energy_eV_per_atom": -0.587, "structure_is_by_analogy": true}, {"formula": "CdO", "space_group": "Fm-3m", "share_of_atoms": 0.333, "formation_energy_eV_per_atom": -1.257, "structure_is_from": "the Materials Project"}, {"formula": "Au", "share_of_atoms": 0.083}], "energy_above_that_mixture_meV_per_atom": 53}, "structure": {"cell": {"a": 4.059, "b": 5.499, "c": 5.989, "alpha": 64.34, "beta": 73.79, "gamma": 86.64}, "sites": [["Cd", "2i", 0.2258, 0.7301, 0.53], ["Au", "1a", 0, 0, 0], ["Au", "1e", 0.5, 0.5, 0], ["O", "2i", 0.1814, 0.1611, 0.1913], ["O", "2i", 0.2188, 0.2806, 0.6413]], "relaxed_in": "r²SCAN", "before_relaxation": {"source": "a calculated one from the Materials Project", "space_group": "P-1", "cell": {"a": 4.076, "b": 5.501, "c": 6.003, "alpha": 64.27, "beta": 73.98, "gamma": 86.64}, "sites": [["Cd", "2i", 0.227, 0.7307, 0.5305], ["Au", "1a", 0, 0, 0], ["Au", "1e", 0.5, 0.5, 0], ["O", "2i", 0.181, 0.1622, 0.1906], ["O", "2i", 0.2185, 0.2796, 0.6409]]}}, "notes_on_the_results": {"notes": ["Through its 5 O, Cd shares edges with 3 Cd and 1 Au, and corners with 2 Cd (Cd–O–Cd 127°) and 5 Au. Through its 4 O, Au1 shares edges with 2 Cd, and corners with 6 Cd and 2 Au (Au–O–Au 121°). Through its 2 O, Au2 shares corners with 4 Cd and 2 Au (Au–O–Au 121°).", "Learned potentials relaxed some other structures of this formula and put them higher, and DFT didn't calculate them, so one may still be lower. The nearest is in space group Cmmm, and is estimated to lie about 10 meV per atom higher.", "No moments survive from a start with parallel spins.", "The band gap is indirect, from the zone-boundary point k = (0.5, −0.5, 0) to a point near k = (0.16, 0.36, 0.51). The least direct gap lies at Γ. Here k is in the reciprocal axes of the conventional cell."]}, "run_times": {"relaxation_and_ground_state": ["The learned potential PET-MAD, first guess at the structure, which DFT may not use (8 atoms): 11 s on 4 vCPUs (AMD EPYC).", "r²SCAN single point, 2 runs (8 atoms): 12 s (96 k-points, spin-polarised) and 16 s (360 k-points) on 4 vCPUs (Intel Xeon).", "r²SCAN relaxation (8 atoms, 96 k-points, 6 steps): 17 s on 4 vCPUs (Intel Xeon 6975P-C).", "r²SCAN single point with band energies (8 atoms, 96 k-points, bands at 296 k-points): 5 s on 16 vCPUs (AMD EPYC).", "r²SCAN single point with band energies, 2 runs (8 atoms, 96 k-points): 8 s (bands at 15 k-points) and 10 s (bands at 43 k-points) on 4 vCPUs (Intel Xeon).", "r²SCAN single point (8 atoms, 60 k-points): 7 s on 4 vCPUs (Intel Xeon).", "r²SCAN+SOC single point with band energies (8 atoms, 60 k-points, bands at 12 k-points): 8 s on 16 vCPUs (AMD EPYC).", "Together these used 8.9 vCPU-minutes."]}}